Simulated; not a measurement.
{"formula": "Y3ZnGe2", "space_group": "Pnma", "property": "magnetic ground state among collinear orders", "method": {"name": "r²SCAN", "program": "dft", "known_error": "On metals with no moment on V to Ni or in an f shell in our tests, it told rightly whether a magnet has a net moment or is an antiferromagnet in 4 of 7, gave moments to 7 of 18 that have no magnetic order, and made weak magnets' moments several times too large. Its competing phases and elements may have used any of our builds. Put on one zero, their energies agreed within 0.13 meV per atom in nine of ten, but about one magnetic run in fifty ended in another state."}, "notes": ["The moments are spins alone, and a site's is that within a sphere whose radius is about 0.4 of its atom's shortest bond.", "A label such as Y1 counts that element's sites, in the structure's order."], "caution": "Some of these results are doubtful; see the notes after them.", "values": {"magnetic_order": "antiferromagnetic", "kind_of_order_is_decided_in_this_method": true, "net_moment_μB_per_formula_unit": 0.0, "site_moments_μB": {"Y1": [0.12, -0.12], "Y2": [0.1, -0.1], "Y3": [0.09, -0.09], "Zn": [0.02, -0.02], "Ge1": [0.02, -0.02], "Ge2": [0.02, -0.02]}, "list_of_orders": [{"order": "the ground state's order (spins opposed in 1/3 of the Y2–Y3 pairs at 3.59 Å, all of the Y1–Y3 pairs at 3.68 Å and all of the Y1–Y1 pairs at 6.46 Å)", "energy_meV_per_magnetic_atom": -2.8}, {"order": "spins opposed in 1/6 of the Y2–Y3 pairs at 3.59 Å, half of the Y1–Y3 pairs at 3.68 Å and half of the Y1–Y1 pairs at 6.46 Å", "energy_meV_per_magnetic_atom": -1.7}, {"order": "spins opposed in half of the Y1–Y1 pairs at 6.46 Å", "energy_meV_per_magnetic_atom": -1.0}, {"order": "parallel spins", "energy_meV_per_magnetic_atom": 0}]}, "structure": {"cell": {"a": 11.486, "b": 4.188, "c": 11.568}, "sites": [["Y", "4c", 0.0569, 0.25, 0.1203], ["Y", "4c", 0.2014, 0.25, 0.8033], ["Y", "4c", 0.3738, 0.25, 0.0637], ["Zn", "4c", 0.1389, 0.25, 0.3591], ["Ge", "4c", 0.3106, 0.25, 0.4988], ["Ge", "4c", 0.478, 0.25, 0.82]], "relaxed_in": "r²SCAN", "starting_structure": "a calculated one from the Alexandria database"}, "ground_state": {"method": "r²SCAN", "program": "dft", "energy_above_hull_meV_per_atom": 51}, "notes_on_the_results": {"notes": ["By their coarse meshes of k-points, the list's energies can be several meV off.", "Spins are parallel out to 3.58 Å, and opposed in all of the Y2–Y3 pairs at 3.60 Å and in all of the Y1–Y3 pairs at 3.70 Å. Each spin is spread over several atoms or lies between them. The spin density's absolute value adds up to 1.02 μB per formula unit, and the moments within atomic spheres, without their signs, to 0.37. The state that counts as parallel spins has a net moment of 0.50 μB per formula unit. DFT often gives a metal weak moments that the real one lacks, so this one's may not be real.", "This is the lowest state found from 22 collinear starts. The list's distances and energies, per Y, are from rougher runs with fewer k-points, on the structure relaxed from parallel spins. With the two compared states relaxed and with the full k-points, this state lies 3.4 meV per Y below parallel spins. The list leaves out the starts that lost their opposed spins, or that were compared only on other k-points, and some higher states."]}}